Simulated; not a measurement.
{"series": "On chlorinated monoclinic HfO₂(-111), with 9.2 Cl per nm², one Hf atom takes 4 of an anionic ligand in exchange for the surface's halide", "what_changes": "the ligand", "about": "These values are gathered from the members' own records, and the series may have further members that aren't given here. A pair of members is compared in the methods that have both. The methods disagree on it if two put it in opposite orders, each by more than any stated margin, and it's otherwise too close to tell if one is within that margin. Signs are counted likewise. A percentage is null where the mean size is within the margin. Agreement between methods doesn't show that they're right.", "quantities": [{"quantity": "the energy to take up the last ligand from its acid, in eV", "methods_and_checks": ["A model of a step in thermal atomic layer etching. Materials and reagents are varied systematically, so this pair needn't be a known or workable etch. Each value is the energy of its equation's right side less the left, so a large positive one is a very unfavourable step. What isn't in square brackets is a gas. Each gas is the one written molecule, though some would condense or form dimers, as those of Al and Ga do strongly. Plane-wave PAW DFT, with no zero-point terms. Learned potentials proposed the structures, r²SCAN+rVV10 converged them, and any other method is a single point on those. RPBE has no dispersion term, so can put a state that dispersion binds, as it does a large adsorbed molecule, far too high. This sort missed our check against the temperatures at which chlorosilanes and TiCl₄ begin to etch fluoride powders, which tests only an order. Over 17 cases, the energy of an atom's whole removal from one flat face in r²SCAN+rVV10 put 28 of 38 like pairs (74%) in the measured order, where the mark was 75% and chance gives 50%. Those cases rest on seven slabs, and no other ligand or sort of surface was tested. With two or more ligands on the atom, one search alone can miss a far lower form. "], "members": [{"member": "Br", "note": "[Hf with 3 Br] + HBr → [Hf with 4 Br] + HCl. It starts from a rebuilt surface, 0.76 eV below the prepared one in r²SCAN+rVV10, in which the Hf atom has already come out onto the surface, 3.2 Å from its site, and has 5 Cl and 1 O as neighbours. Some O and Cl have also changed sites. Its own record lists a doubt.", "r²SCAN+rVV10": 0.04, "HSE06-D3(BJ)": -0.03, "rev-vdW-DF2": 0.07, "RPBE": 0.11, "ωB97M-V": 0.03}, {"member": "CF₃COO", "note": "[Hf with 3 CF₃COO] + CF₃COOH → [Hf with 4 CF₃COO] + HCl. It starts from a rebuilt surface, 0.76 eV below the prepared one in r²SCAN+rVV10, in which the Hf atom has already come out onto the surface, 3.2 Å from its site, and has 5 Cl and 1 O as neighbours. Some O and Cl have also changed sites. With 3 CF₃COO, 1 of the surface's own O has changed site. That state's energy includes this, on which the methods can differ much. With 3 CF₃COO, the Hf atom has moved 4.2 Å from its place in the rebuilt surface. With 4 CF₃COO, 1 of the surface's own O has changed site. That state's energy includes this, on which the methods can differ much. With 4 CF₃COO, the Hf atom has moved 4.2 Å from its place in the rebuilt surface. Its own record lists a doubt.", "r²SCAN+rVV10": -0.3, "HSE06-D3(BJ)": 0.14, "rev-vdW-DF2": -0.04, "RPBE": 1.0, "ωB97M-V": -0.37}, {"member": "CH₃", "note": "[Hf with 3 CH₃] + CH₄ → [Hf with 4 CH₃] + HCl. It starts from a rebuilt surface, 0.76 eV below the prepared one in r²SCAN+rVV10, in which the Hf atom has already come out onto the surface, 3.2 Å from its site, and has 5 Cl and 1 O as neighbours. Some O and Cl have also changed sites. With 3 CH₃, a form with a ligand on a neighbouring atom may lie lower. With 4 CH₃, a form with a ligand on a neighbouring atom may lie lower. With 4 CH₃, a ligand is mainly bonded to a neighbouring Hf atom. Its own record lists a doubt.", "r²SCAN+rVV10": 2.53, "HSE06-D3(BJ)": 2.53, "rev-vdW-DF2": 2.44, "RPBE": 2.42, "ωB97M-V": 2.46}, {"member": "CH₃COO", "note": "[Hf with 3 CH₃COO] + CH₃COOH → [Hf with 4 CH₃COO] + HCl. It starts from a rebuilt surface, 0.76 eV below the prepared one in r²SCAN+rVV10, in which the Hf atom has already come out onto the surface, 3.2 Å from its site, and has 5 Cl and 1 O as neighbours. Some O and Cl have also changed sites. With 3 CH₃COO, 1 of the surface's own O has changed site. That state's energy includes this, on which the methods can differ much. With 3 CH₃COO, the Hf atom has moved 4.1 Å from its place in the rebuilt surface. With 4 CH₃COO, 1 of the surface's own O has changed site. That state's energy includes this, on which the methods can differ much. With 4 CH₃COO, the Hf atom has moved 4.0 Å from its place in the rebuilt surface. Its own record lists a doubt.", "r²SCAN+rVV10": -0.21, "HSE06-D3(BJ)": -0.08, "rev-vdW-DF2": -0.05, "ωB97M-V": -0.32}, {"member": "C₂H₅", "note": "[Hf with 3 C₂H₅] + C₂H₆ → [Hf with 4 C₂H₅] + HCl. It starts from a rebuilt surface, 0.76 eV below the prepared one in r²SCAN+rVV10, in which the Hf atom has already come out onto the surface, 3.2 Å from its site, and has 5 Cl and 1 O as neighbours. Some O and Cl have also changed sites. With 4 C₂H₅, a form with a ligand on a neighbouring atom may lie lower. With 4 C₂H₅, a ligand is mainly bonded to a neighbouring Hf atom. Its own record lists a doubt.", "r²SCAN+rVV10": 2.49, "HSE06-D3(BJ)": 2.48, "rev-vdW-DF2": 2.4, "RPBE": 2.72, "ωB97M-V": 2.46}, {"member": "H", "note": "[Hf with 3 H] + H₂ → [Hf with 4 H] + HCl. It starts from a rebuilt surface, 0.76 eV below the prepared one in r²SCAN+rVV10, in which the Hf atom has already come out onto the surface, 3.2 Å from its site, and has 5 Cl and 1 O as neighbours. Some O and Cl have also changed sites. With 3 H, a form with a ligand on a neighbouring atom may lie lower. With 3 H, 3 H lie under the surface, and no way there was calculated. So that state's energy isn't that of binding on top. With 3 H, 1 of the surface's own O has changed site. That state's energy includes this, on which the methods can differ much. With 3 H, the Hf atom has sunk back towards the slab, which undoes part of the rebuilding. With 4 H, a form with a ligand on a neighbouring atom may lie lower. With 4 H, 1 of the surface's own O has changed site. That state's energy includes this, on which the methods can differ much. With 4 H, the Hf atom has sunk back towards the slab, which undoes part of the rebuilding. Its own record lists a doubt.", "r²SCAN+rVV10": 1.9, "HSE06-D3(BJ)": 1.81, "rev-vdW-DF2": 1.75, "RPBE": 1.3, "ωB97M-V": 1.81}, {"member": "HCOO", "note": "[Hf with 3 HCOO] + HCOOH → [Hf with 4 HCOO] + HCl. It starts from a rebuilt surface, 0.76 eV below the prepared one in r²SCAN+rVV10, in which the Hf atom has already come out onto the surface, 3.2 Å from its site, and has 5 Cl and 1 O as neighbours. Some O and Cl have also changed sites. With 3 HCOO, 1 of the surface's own O has changed site. That state's energy includes this, on which the methods can differ much. With 3 HCOO, the Hf atom has moved 4.0 Å from its place in the rebuilt surface. With 4 HCOO, 1 of the surface's own O has changed site. That state's energy includes this, on which the methods can differ much. With 4 HCOO, the Hf atom has moved 4.1 Å from its place in the rebuilt surface. Its own record lists a doubt.", "r²SCAN+rVV10": -0.2, "HSE06-D3(BJ)": -0.06, "rev-vdW-DF2": -0.12, "RPBE": 0.2, "ωB97M-V": -0.27}, {"member": "I", "note": "[Hf with 3 I] + HI → [Hf with 4 I] + HCl. It starts from a rebuilt surface, 0.76 eV below the prepared one in r²SCAN+rVV10, in which the Hf atom has already come out onto the surface, 3.2 Å from its site, and has 5 Cl and 1 O as neighbours. Some O and Cl have also changed sites. Its own record lists a doubt.", "r²SCAN+rVV10": 0.35, "HSE06-D3(BJ)": 0.15, "rev-vdW-DF2": 0.34, "ωB97M-V": 0.34}, {"member": "NH₂", "note": "[Hf with 3 NH₂] + NH₃ → [Hf with 4 NH₂] + HCl. It starts from a rebuilt surface, 0.76 eV below the prepared one in r²SCAN+rVV10, in which the Hf atom has already come out onto the surface, 3.2 Å from its site, and has 5 Cl and 1 O as neighbours. Some O and Cl have also changed sites. With 3 NH₂, 1 of the surface's own O has changed site. That state's energy includes this, on which the methods can differ much. With 3 NH₂, the Hf atom has moved 4.9 Å from its place in the rebuilt surface. With 4 NH₂, 1 of the surface's own O has changed site. That state's energy includes this, on which the methods can differ much. With 4 NH₂, the Hf atom has moved 4.9 Å from its place in the rebuilt surface. Its own record lists a doubt.", "r²SCAN+rVV10": 0.6, "HSE06-D3(BJ)": 0.62, "rev-vdW-DF2": 0.59, "RPBE": 0.63, "ωB97M-V": 0.56}, {"member": "NMe₂", "note": "[Hf with 3 NMe₂] + HNMe₂ → [Hf with 4 NMe₂] + HCl. It starts from a rebuilt surface, 0.76 eV below the prepared one in r²SCAN+rVV10, in which the Hf atom has already come out onto the surface, 3.2 Å from its site, and has 5 Cl and 1 O as neighbours. Some O and Cl have also changed sites. With 4 NMe₂, 1 of the surface's own O has changed site. That state's energy includes this, on which the methods can differ much. With 4 NMe₂, the Hf atom has moved 4.7 Å from its place in the rebuilt surface. NMe₂ is dimethylamide. Its own record lists a doubt.", "r²SCAN+rVV10": 1.58, "HSE06-D3(BJ)": 1.68, "rev-vdW-DF2": 1.5, "RPBE": 1.99, "ωB97M-V": 1.67}, {"member": "OCH₃", "note": "[Hf with 3 OCH₃] + CH₃OH → [Hf with 4 OCH₃] + HCl. It starts from a rebuilt surface, 0.76 eV below the prepared one in r²SCAN+rVV10, in which the Hf atom has already come out onto the surface, 3.2 Å from its site, and has 5 Cl and 1 O as neighbours. Some O and Cl have also changed sites. With 3 OCH₃, 1 of the surface's own O has changed site. That state's energy includes this, on which the methods can differ much. With 3 OCH₃, the Hf atom has moved 4.2 Å from its place in the rebuilt surface. With 4 OCH₃, 1 of the surface's own O has changed site. That state's energy includes this, on which the methods can differ much. With 4 OCH₃, the Hf atom has moved 4.1 Å from its place in the rebuilt surface. By a learned potential, the surface with 4 OCH₃ on its Hf atom and 4 Cl fewer is metastable by about 0.3 eV. Its own record lists a doubt.", "r²SCAN+rVV10": 0.0, "HSE06-D3(BJ)": 0.1, "rev-vdW-DF2": -0.03, "RPBE": 0.1, "ωB97M-V": 0.02}, {"member": "OH", "note": "[Hf with 3 OH] + H₂O → [Hf with 4 OH] + HCl. It starts from a rebuilt surface, 0.76 eV below the prepared one in r²SCAN+rVV10, in which the Hf atom has already come out onto the surface, 3.2 Å from its site, and has 5 Cl and 1 O as neighbours. Some O and Cl have also changed sites. With 3 OH, 1 OH lies under the surface, and no way there was calculated. So that state's energy isn't that of binding on top. With 3 OH, 1 of the surface's own O has changed site. That state's energy includes this, on which the methods can differ much. With 3 OH, the Hf atom has sunk back towards the slab, which undoes part of the rebuilding. With 4 OH, 1 OH lies under the surface, and no way there was calculated. So that state's energy isn't that of binding on top. With 4 OH, 1 of the surface's own O has changed site. That state's energy includes this, on which the methods can differ much. With 4 OH, the Hf atom has sunk back towards the slab, which undoes part of the rebuilding. Its own record lists a doubt.", "ωB97M-V": -0.35}, {"member": "OiPr", "note": "[Hf with 3 OiPr] + iPrOH → [Hf with 4 OiPr] + HCl. It starts from a rebuilt surface, 0.76 eV below the prepared one in r²SCAN+rVV10, in which the Hf atom has already come out onto the surface, 3.2 Å from its site, and has 5 Cl and 1 O as neighbours. Some O and Cl have also changed sites. With 4 OiPr, 1 of the surface's own O has changed site. That state's energy includes this, on which the methods can differ much. With 4 OiPr, the Hf atom has moved 4.6 Å from its place in the rebuilt surface. OiPr is isopropoxide. Its own record lists a doubt.", "HSE06-D3(BJ)": 0.7, "rev-vdW-DF2": 0.59, "ωB97M-V": 0.54}, {"member": "SCH₃", "note": "[Hf with 3 SCH₃] + CH₃SH → [Hf with 4 SCH₃] + HCl. It starts from a rebuilt surface, 0.76 eV below the prepared one in r²SCAN+rVV10, in which the Hf atom has already come out onto the surface, 3.2 Å from its site, and has 5 Cl and 1 O as neighbours. Some O and Cl have also changed sites. With 3 SCH₃, 1 of the surface's own O has changed site. That state's energy includes this, on which the methods can differ much. With 3 SCH₃, the Hf atom has moved 3.3 Å from its place in the rebuilt surface. With 3 SCH₃, a ligand is mainly bonded to a neighbouring Hf atom. With 4 SCH₃, 1 of the surface's own O has changed site. That state's energy includes this, on which the methods can differ much. With 4 SCH₃, the Hf atom has moved 3.3 Å from its place in the rebuilt surface. With 4 SCH₃, a ligand is mainly bonded to a neighbouring Hf atom. Its own record lists a doubt.", "r²SCAN+rVV10": 0.59, "HSE06-D3(BJ)": 0.47, "rev-vdW-DF2": 0.58, "RPBE": 0.93}, {"member": "acac", "note": "[Hf with 3 acac] + Hacac → [Hf with 4 acac] + HCl. It starts from a rebuilt surface, 0.76 eV below the prepared one in r²SCAN+rVV10, in which the Hf atom has already come out onto the surface, 3.2 Å from its site, and has 5 Cl and 1 O as neighbours. Some O and Cl have also changed sites. With 3 acac, 1 of the surface's own O has changed site. That state's energy includes this, on which the methods can differ much. With 3 acac, the Hf atom has moved 2.1 Å from its place in the rebuilt surface. With 4 acac, 1 of the surface's own O has changed site. That state's energy includes this, on which the methods can differ much. With 4 acac, the Hf atom has moved 3.3 Å from its place in the rebuilt surface, and is already partly removed. acac is acetylacetonate. Its own record lists a doubt.", "r²SCAN+rVV10": 0.38, "HSE06-D3(BJ)": 0.46, "rev-vdW-DF2": 0.09, "ωB97M-V": 0.48}, {"member": "hfac", "note": "[Hf with 3 hfac] + Hhfac → [Hf with 4 hfac] + HCl. It starts from a rebuilt surface, 0.76 eV below the prepared one in r²SCAN+rVV10, in which the Hf atom has already come out onto the surface, 3.2 Å from its site, and has 5 Cl and 1 O as neighbours. Some O and Cl have also changed sites. With 3 hfac, the Hf atom has moved 2.6 Å from its place in the rebuilt surface, and is already partly removed. With 4 hfac, the Hf atom has moved 4.2 Å from its place in the rebuilt surface, and is already partly removed. hfac is hexafluoroacetylacetonate. By a learned potential, the surface with 3 hfac on its Hf atom and 3 Cl fewer is metastable by about 0.2 eV. Its own record lists a doubt.", "HSE06-D3(BJ)": 0.23, "rev-vdW-DF2": -0.04, "RPBE": 0.62}, {"member": "tfac", "note": "[Hf with 3 tfac] + Htfac → [Hf with 4 tfac] + HCl. It starts from a rebuilt surface, 0.76 eV below the prepared one in r²SCAN+rVV10, in which the Hf atom has already come out onto the surface, 3.2 Å from its site, and has 5 Cl and 1 O as neighbours. Some O and Cl have also changed sites. With 3 tfac, 1 of the surface's own O has changed site. That state's energy includes this, on which the methods can differ much. With 3 tfac, the Hf atom has moved 2.1 Å from its place in the rebuilt surface. With 4 tfac, 1 of the surface's own O has changed site. That state's energy includes this, on which the methods can differ much. With 4 tfac, the Hf atom has moved 3.4 Å from its place in the rebuilt surface, and is already partly removed. tfac is trifluoroacetylacetonate. Its own record lists a doubt.", "r²SCAN+rVV10": 0.08, "HSE06-D3(BJ)": 0.15, "rev-vdW-DF2": -0.2, "RPBE": -1.67, "ωB97M-V": 0.14}]}, {"quantity": "the energy for the atom to leave with its ligands, in eV", "methods_and_checks": ["A model of a step in thermal atomic layer etching. Materials and reagents are varied systematically, so this pair needn't be a known or workable etch. Each value is the energy of its equation's right side less the left, so a large positive one is a very unfavourable step. What isn't in square brackets is a gas. Each gas is the one written molecule, though some would condense or form dimers, as those of Al and Ga do strongly. Plane-wave PAW DFT, with no zero-point terms. Learned potentials proposed the structures, r²SCAN+rVV10 converged them, and any other method is a single point on those. RPBE has no dispersion term, so can put a state that dispersion binds, as it does a large adsorbed molecule, far too high. This sort missed our check against the temperatures at which chlorosilanes and TiCl₄ begin to etch fluoride powders, which tests only an order. Over 17 cases, the energy of an atom's whole removal from one flat face in r²SCAN+rVV10 put 28 of 38 like pairs (74%) in the measured order, where the mark was 75% and chance gives 50%. Those cases rest on seven slabs, and no other ligand or sort of surface was tested. With two or more ligands on the atom, one search alone can miss a far lower form. "], "members": [{"member": "Br", "note": "[Hf with 4 Br] → [vacancy] + HfBr₄. It starts from a rebuilt surface, 0.76 eV below the prepared one in r²SCAN+rVV10, in which the Hf atom has already come out onto the surface, 3.2 Å from its site, and has 5 Cl and 1 O as neighbours. Some O and Cl have also changed sites. Around the vacancy, 1 of the surface's own O has changed site. That state's energy includes this, on which the methods can differ much. Its own record lists a doubt.", "r²SCAN+rVV10": 2.18, "HSE06-D3(BJ)": 2.6, "rev-vdW-DF2": 1.75, "ωB97M-V": 2.47}, {"member": "CF₃COO", "note": "[Hf with 4 CF₃COO] → [vacancy] + Hf(CF₃COO)₄. It starts from a rebuilt surface, 0.76 eV below the prepared one in r²SCAN+rVV10, in which the Hf atom has already come out onto the surface, 3.2 Å from its site, and has 5 Cl and 1 O as neighbours. Some O and Cl have also changed sites. With 4 CF₃COO, 1 of the surface's own O has changed site. That state's energy includes this, on which the methods can differ much. With 4 CF₃COO, the Hf atom has moved 4.2 Å from its place in the rebuilt surface. Around the vacancy, 1 of the surface's own O has changed site. That state's energy includes this, on which the methods can differ much. Its own record lists a doubt.", "r²SCAN+rVV10": 3.72, "HSE06-D3(BJ)": 3.36, "rev-vdW-DF2": 2.87, "RPBE": -1.0, "ωB97M-V": 4.01}, {"member": "CH₃", "note": "[Hf with 4 CH₃] → [vacancy] + Hf(CH₃)₄. It starts from a rebuilt surface, 0.76 eV below the prepared one in r²SCAN+rVV10, in which the Hf atom has already come out onto the surface, 3.2 Å from its site, and has 5 Cl and 1 O as neighbours. Some O and Cl have also changed sites. With 4 CH₃, a form with a ligand on a neighbouring atom may lie lower. With 4 CH₃, a ligand is mainly bonded to a neighbouring Hf atom. Around the vacancy, 1 of the surface's own O has changed site. That state's energy includes this, on which the methods can differ much. Its own record lists a doubt.", "r²SCAN+rVV10": 2.08, "HSE06-D3(BJ)": 2.21, "rev-vdW-DF2": 1.67, "ωB97M-V": 2.29}, {"member": "CH₃COO", "note": "[Hf with 4 CH₃COO] → [vacancy] + Hf(CH₃COO)₄. It starts from a rebuilt surface, 0.76 eV below the prepared one in r²SCAN+rVV10, in which the Hf atom has already come out onto the surface, 3.2 Å from its site, and has 5 Cl and 1 O as neighbours. Some O and Cl have also changed sites. With 4 CH₃COO, 1 of the surface's own O has changed site. That state's energy includes this, on which the methods can differ much. With 4 CH₃COO, the Hf atom has moved 4.0 Å from its place in the rebuilt surface. Around the vacancy, 1 of the surface's own O has changed site. That state's energy includes this, on which the methods can differ much. Its own record lists a doubt.", "r²SCAN+rVV10": 3.87, "HSE06-D3(BJ)": 3.93, "rev-vdW-DF2": 3.14, "ωB97M-V": 4.33}, {"member": "C₂H₅", "note": "[Hf with 4 C₂H₅] → [vacancy] + Hf(C₂H₅)₄. It starts from a rebuilt surface, 0.76 eV below the prepared one in r²SCAN+rVV10, in which the Hf atom has already come out onto the surface, 3.2 Å from its site, and has 5 Cl and 1 O as neighbours. Some O and Cl have also changed sites. With 4 C₂H₅, a form with a ligand on a neighbouring atom may lie lower. With 4 C₂H₅, a ligand is mainly bonded to a neighbouring Hf atom. Around the vacancy, 1 of the surface's own O has changed site. That state's energy includes this, on which the methods can differ much. Its own record lists a doubt.", "r²SCAN+rVV10": 2.32, "HSE06-D3(BJ)": 2.51, "rev-vdW-DF2": 1.86, "ωB97M-V": 2.57}, {"member": "H", "note": "[Hf with 4 H] → [vacancy] + HfH₄. It starts from a rebuilt surface, 0.76 eV below the prepared one in r²SCAN+rVV10, in which the Hf atom has already come out onto the surface, 3.2 Å from its site, and has 5 Cl and 1 O as neighbours. Some O and Cl have also changed sites. With 4 H, a form with a ligand on a neighbouring atom may lie lower. With 4 H, 1 of the surface's own O has changed site. That state's energy includes this, on which the methods can differ much. With 4 H, the Hf atom has sunk back towards the slab, which undoes part of the rebuilding. Around the vacancy, 1 of the surface's own O has changed site. That state's energy includes this, on which the methods can differ much. Its own record lists a doubt.", "r²SCAN+rVV10": 6.12, "HSE06-D3(BJ)": 6.23, "rev-vdW-DF2": 5.66, "RPBE": 4.4, "ωB97M-V": 6.04}, {"member": "HCOO", "note": "[Hf with 4 HCOO] → [vacancy] + Hf(HCOO)₄. It starts from a rebuilt surface, 0.76 eV below the prepared one in r²SCAN+rVV10, in which the Hf atom has already come out onto the surface, 3.2 Å from its site, and has 5 Cl and 1 O as neighbours. Some O and Cl have also changed sites. With 4 HCOO, 1 of the surface's own O has changed site. That state's energy includes this, on which the methods can differ much. With 4 HCOO, the Hf atom has moved 4.1 Å from its place in the rebuilt surface. Around the vacancy, 1 of the surface's own O has changed site. That state's energy includes this, on which the methods can differ much. Its own record lists a doubt.", "r²SCAN+rVV10": 4.19, "HSE06-D3(BJ)": 4.19, "rev-vdW-DF2": 3.53, "ωB97M-V": 4.46}, {"member": "I", "note": "[Hf with 4 I] → [vacancy] + HfI₄. It starts from a rebuilt surface, 0.76 eV below the prepared one in r²SCAN+rVV10, in which the Hf atom has already come out onto the surface, 3.2 Å from its site, and has 5 Cl and 1 O as neighbours. Some O and Cl have also changed sites. Around the vacancy, 1 of the surface's own O has changed site. That state's energy includes this, on which the methods can differ much. Its own record lists a doubt.", "r²SCAN+rVV10": 1.9, "HSE06-D3(BJ)": 2.59, "rev-vdW-DF2": 1.52, "ωB97M-V": 2.28}, {"member": "NH₂", "note": "[Hf with 4 NH₂] → [vacancy] + Hf(NH₂)₄. It starts from a rebuilt surface, 0.76 eV below the prepared one in r²SCAN+rVV10, in which the Hf atom has already come out onto the surface, 3.2 Å from its site, and has 5 Cl and 1 O as neighbours. Some O and Cl have also changed sites. With 4 NH₂, 1 of the surface's own O has changed site. That state's energy includes this, on which the methods can differ much. With 4 NH₂, the Hf atom has moved 4.9 Å from its place in the rebuilt surface. Around the vacancy, 1 of the surface's own O has changed site. That state's energy includes this, on which the methods can differ much. Its own record lists a doubt.", "r²SCAN+rVV10": 4.63, "HSE06-D3(BJ)": 4.74, "rev-vdW-DF2": 3.96, "RPBE": 2.0, "ωB97M-V": 4.69}, {"member": "NMe₂", "note": "[Hf with 4 NMe₂] → [vacancy] + Hf(NMe₂)₄. It starts from a rebuilt surface, 0.76 eV below the prepared one in r²SCAN+rVV10, in which the Hf atom has already come out onto the surface, 3.2 Å from its site, and has 5 Cl and 1 O as neighbours. Some O and Cl have also changed sites. With 4 NMe₂, 1 of the surface's own O has changed site. That state's energy includes this, on which the methods can differ much. With 4 NMe₂, the Hf atom has moved 4.7 Å from its place in the rebuilt surface. Around the vacancy, 1 of the surface's own O has changed site. That state's energy includes this, on which the methods can differ much. Its own record lists a doubt.", "r²SCAN+rVV10": 1.98, "HSE06-D3(BJ)": 2.1, "rev-vdW-DF2": 1.45, "ωB97M-V": 2.23}, {"member": "OCH₃", "note": "[Hf with 4 OCH₃] → [vacancy] + Hf(OCH₃)₄. It starts from a rebuilt surface, 0.76 eV below the prepared one in r²SCAN+rVV10, in which the Hf atom has already come out onto the surface, 3.2 Å from its site, and has 5 Cl and 1 O as neighbours. Some O and Cl have also changed sites. With 4 OCH₃, 1 of the surface's own O has changed site. That state's energy includes this, on which the methods can differ much. With 4 OCH₃, the Hf atom has moved 4.1 Å from its place in the rebuilt surface. Around the vacancy, 1 of the surface's own O has changed site. That state's energy includes this, on which the methods can differ much. By a learned potential, the surface with 4 OCH₃ on its Hf atom and 4 Cl fewer is metastable by about 0.3 eV. Its own record lists a doubt.", "r²SCAN+rVV10": 3.84, "HSE06-D3(BJ)": 3.72, "rev-vdW-DF2": 3.19, "ωB97M-V": 3.93}, {"member": "OH", "note": "[Hf with 4 OH] → [vacancy] + Hf(OH)₄. It starts from a rebuilt surface, 0.76 eV below the prepared one in r²SCAN+rVV10, in which the Hf atom has already come out onto the surface, 3.2 Å from its site, and has 5 Cl and 1 O as neighbours. Some O and Cl have also changed sites. With 4 OH, 1 OH lies under the surface, and no way there was calculated. So that state's energy isn't that of binding on top. With 4 OH, 1 of the surface's own O has changed site. That state's energy includes this, on which the methods can differ much. With 4 OH, the Hf atom has sunk back towards the slab, which undoes part of the rebuilding. Around the vacancy, 1 of the surface's own O has changed site. That state's energy includes this, on which the methods can differ much. Its own record lists a doubt.", "r²SCAN+rVV10": 5.83, "HSE06-D3(BJ)": 5.64, "rev-vdW-DF2": 4.87, "RPBE": 2.26, "ωB97M-V": 5.96}, {"member": "OiPr", "note": "[Hf with 4 OiPr] → [vacancy] + Hf(OiPr)₄. It starts from a rebuilt surface, 0.76 eV below the prepared one in r²SCAN+rVV10, in which the Hf atom has already come out onto the surface, 3.2 Å from its site, and has 5 Cl and 1 O as neighbours. Some O and Cl have also changed sites. With 4 OiPr, 1 of the surface's own O has changed site. That state's energy includes this, on which the methods can differ much. With 4 OiPr, the Hf atom has moved 4.6 Å from its place in the rebuilt surface. Around the vacancy, 1 of the surface's own O has changed site. That state's energy includes this, on which the methods can differ much. Its own record lists a doubt.", "r²SCAN+rVV10": 3.12, "HSE06-D3(BJ)": 3.14, "rev-vdW-DF2": 2.49, "ωB97M-V": 3.43}, {"member": "SCH₃", "note": "[Hf with 4 SCH₃] → [vacancy] + Hf(SCH₃)₄. It starts from a rebuilt surface, 0.76 eV below the prepared one in r²SCAN+rVV10, in which the Hf atom has already come out onto the surface, 3.2 Å from its site, and has 5 Cl and 1 O as neighbours. Some O and Cl have also changed sites. With 4 SCH₃, 1 of the surface's own O has changed site. That state's energy includes this, on which the methods can differ much. With 4 SCH₃, the Hf atom has moved 3.3 Å from its place in the rebuilt surface. With 4 SCH₃, a ligand is mainly bonded to a neighbouring Hf atom. Around the vacancy, 1 of the surface's own O has changed site. That state's energy includes this, on which the methods can differ much. Its own record lists a doubt.", "r²SCAN+rVV10": 3.57, "HSE06-D3(BJ)": 4.21, "rev-vdW-DF2": 3.07, "ωB97M-V": 3.95}, {"member": "acac", "note": "[Hf with 4 acac] → [vacancy] + Hf(acac)₄. It starts from a rebuilt surface, 0.76 eV below the prepared one in r²SCAN+rVV10, in which the Hf atom has already come out onto the surface, 3.2 Å from its site, and has 5 Cl and 1 O as neighbours. Some O and Cl have also changed sites. With 4 acac, 1 of the surface's own O has changed site. That state's energy includes this, on which the methods can differ much. With 4 acac, the Hf atom has moved 3.3 Å from its place in the rebuilt surface, and is already partly removed. Around the vacancy, 1 of the surface's own O has changed site. That state's energy includes this, on which the methods can differ much. Its own record lists a doubt.", "r²SCAN+rVV10": 1.88, "HSE06-D3(BJ)": 2.2, "rev-vdW-DF2": 1.62, "ωB97M-V": 2.04}, {"member": "hfac", "note": "[Hf with 4 hfac] → [vacancy] + Hf(hfac)₄. It starts from a rebuilt surface, 0.76 eV below the prepared one in r²SCAN+rVV10, in which the Hf atom has already come out onto the surface, 3.2 Å from its site, and has 5 Cl and 1 O as neighbours. Some O and Cl have also changed sites. With 4 hfac, the Hf atom has moved 4.2 Å from its place in the rebuilt surface, and is already partly removed. Around the vacancy, 1 of the surface's own O has changed site. That state's energy includes this, on which the methods can differ much. Its own record lists a doubt.", "r²SCAN+rVV10": 1.85, "HSE06-D3(BJ)": 1.54, "rev-vdW-DF2": 1.29, "RPBE": -1.41, "ωB97M-V": 2.0}, {"member": "tfac", "note": "[Hf with 4 tfac] → [vacancy] + Hf(tfac)₄. It starts from a rebuilt surface, 0.76 eV below the prepared one in r²SCAN+rVV10, in which the Hf atom has already come out onto the surface, 3.2 Å from its site, and has 5 Cl and 1 O as neighbours. Some O and Cl have also changed sites. With 4 tfac, 1 of the surface's own O has changed site. That state's energy includes this, on which the methods can differ much. With 4 tfac, the Hf atom has moved 3.4 Å from its place in the rebuilt surface, and is already partly removed. Around the vacancy, 1 of the surface's own O has changed site. That state's energy includes this, on which the methods can differ much. Its own record lists a doubt.", "r²SCAN+rVV10": 1.89, "HSE06-D3(BJ)": 2.01, "rev-vdW-DF2": 1.53, "RPBE": -0.68, "ωB97M-V": 2.05}]}, {"quantity": "the energy of the whole removal from this site, in eV", "methods_and_checks": ["A model of a step in thermal atomic layer etching. Materials and reagents are varied systematically, so this pair needn't be a known or workable etch. Each value is the energy of its equation's right side less the left, so a large positive one is a very unfavourable step. What isn't in square brackets is a gas. Each gas is the one written molecule, though some would condense or form dimers, as those of Al and Ga do strongly. Plane-wave PAW DFT, with no zero-point terms. Learned potentials proposed the structures, r²SCAN+rVV10 converged them, and any other method is a single point on those. RPBE has no dispersion term, so can put a state that dispersion binds, as it does a large adsorbed molecule, far too high. This sort missed our check against the temperatures at which chlorosilanes and TiCl₄ begin to etch fluoride powders, which tests only an order. Over 17 cases, the energy of an atom's whole removal from one flat face in r²SCAN+rVV10 put 28 of 38 like pairs (74%) in the measured order, where the mark was 75% and chance gives 50%. Those cases rest on seven slabs, and no other ligand or sort of surface was tested. With two or more ligands on the atom, one search alone can miss a far lower form. "], "members": [{"member": "Br", "note": "[surface] + 4 HBr → [vacancy] + HfBr₄ + 4 HCl. It starts from a rebuilt surface, 0.76 eV below the prepared one in r²SCAN+rVV10, in which the Hf atom has already come out onto the surface, 3.2 Å from its site, and has 5 Cl and 1 O as neighbours. Some O and Cl have also changed sites. Around the vacancy, 1 of the surface's own O has changed site. That state's energy includes this, on which the methods can differ much. Its own record lists a doubt.", "r²SCAN+rVV10": 2.27, "HSE06-D3(BJ)": 2.44, "rev-vdW-DF2": 1.88, "RPBE": 0.05, "ωB97M-V": 2.53}, {"member": "CF₃COO", "note": "[surface] + 4 CF₃COOH → [vacancy] + Hf(CF₃COO)₄ + 4 HCl. It starts from a rebuilt surface, 0.76 eV below the prepared one in r²SCAN+rVV10, in which the Hf atom has already come out onto the surface, 3.2 Å from its site, and has 5 Cl and 1 O as neighbours. Some O and Cl have also changed sites. Around the vacancy, 1 of the surface's own O has changed site. That state's energy includes this, on which the methods can differ much. Its own record lists a doubt.", "r²SCAN+rVV10": 2.13, "HSE06-D3(BJ)": 2.78, "rev-vdW-DF2": 1.93, "ωB97M-V": 2.29}, {"member": "CH₃", "note": "[surface] + 4 CH₄ → [vacancy] + Hf(CH₃)₄ + 4 HCl. It starts from a rebuilt surface, 0.76 eV below the prepared one in r²SCAN+rVV10, in which the Hf atom has already come out onto the surface, 3.2 Å from its site, and has 5 Cl and 1 O as neighbours. Some O and Cl have also changed sites. Around the vacancy, 1 of the surface's own O has changed site. That state's energy includes this, on which the methods can differ much. Its own record lists a doubt.", "r²SCAN+rVV10": 11.37, "HSE06-D3(BJ)": 11.38, "rev-vdW-DF2": 10.63, "RPBE": 8.68, "ωB97M-V": 11.34}, {"member": "CH₃COO", "note": "[surface] + 4 CH₃COOH → [vacancy] + Hf(CH₃COO)₄ + 4 HCl. It starts from a rebuilt surface, 0.76 eV below the prepared one in r²SCAN+rVV10, in which the Hf atom has already come out onto the surface, 3.2 Å from its site, and has 5 Cl and 1 O as neighbours. Some O and Cl have also changed sites. Around the vacancy, 1 of the surface's own O has changed site. That state's energy includes this, on which the methods can differ much. Its own record lists a doubt.", "r²SCAN+rVV10": 1.75, "HSE06-D3(BJ)": 2.39, "rev-vdW-DF2": 1.55, "ωB97M-V": 1.89}, {"member": "C₂H₅", "note": "[surface] + 4 C₂H₆ → [vacancy] + Hf(C₂H₅)₄ + 4 HCl. It starts from a rebuilt surface, 0.76 eV below the prepared one in r²SCAN+rVV10, in which the Hf atom has already come out onto the surface, 3.2 Å from its site, and has 5 Cl and 1 O as neighbours. Some O and Cl have also changed sites. Around the vacancy, 1 of the surface's own O has changed site. That state's energy includes this, on which the methods can differ much. Its own record lists a doubt.", "r²SCAN+rVV10": 11.66, "HSE06-D3(BJ)": 11.71, "rev-vdW-DF2": 10.9, "RPBE": 9.26, "ωB97M-V": 11.7}, {"member": "H", "note": "[surface] + 4 H₂ → [vacancy] + HfH₄ + 4 HCl. It starts from a rebuilt surface, 0.76 eV below the prepared one in r²SCAN+rVV10, in which the Hf atom has already come out onto the surface, 3.2 Å from its site, and has 5 Cl and 1 O as neighbours. Some O and Cl have also changed sites. Around the vacancy, 1 of the surface's own O has changed site. That state's energy includes this, on which the methods can differ much. Its own record lists a doubt.", "r²SCAN+rVV10": 11.14, "HSE06-D3(BJ)": 10.84, "rev-vdW-DF2": 10.42, "RPBE": 8.06, "ωB97M-V": 10.77}, {"member": "HCOO", "note": "[surface] + 4 HCOOH → [vacancy] + Hf(HCOO)₄ + 4 HCl. It starts from a rebuilt surface, 0.76 eV below the prepared one in r²SCAN+rVV10, in which the Hf atom has already come out onto the surface, 3.2 Å from its site, and has 5 Cl and 1 O as neighbours. Some O and Cl have also changed sites. Around the vacancy, 1 of the surface's own O has changed site. That state's energy includes this, on which the methods can differ much. Its own record lists a doubt.", "r²SCAN+rVV10": 2.1, "HSE06-D3(BJ)": 2.77, "rev-vdW-DF2": 1.93, "ωB97M-V": 2.24}, {"member": "I", "note": "[surface] + 4 HI → [vacancy] + HfI₄ + 4 HCl. It starts from a rebuilt surface, 0.76 eV below the prepared one in r²SCAN+rVV10, in which the Hf atom has already come out onto the surface, 3.2 Å from its site, and has 5 Cl and 1 O as neighbours. Some O and Cl have also changed sites. Around the vacancy, 1 of the surface's own O has changed site. That state's energy includes this, on which the methods can differ much. Its own record lists a doubt.", "r²SCAN+rVV10": 2.82, "HSE06-D3(BJ)": 2.86, "rev-vdW-DF2": 2.44, "RPBE": 0.6, "ωB97M-V": 3.12}, {"member": "NH₂", "note": "[surface] + 4 NH₃ → [vacancy] + Hf(NH₂)₄ + 4 HCl. It starts from a rebuilt surface, 0.76 eV below the prepared one in r²SCAN+rVV10, in which the Hf atom has already come out onto the surface, 3.2 Å from its site, and has 5 Cl and 1 O as neighbours. Some O and Cl have also changed sites. Around the vacancy, 1 of the surface's own O has changed site. That state's energy includes this, on which the methods can differ much. Its own record lists a doubt.", "r²SCAN+rVV10": 6.55, "HSE06-D3(BJ)": 6.76, "rev-vdW-DF2": 5.88, "RPBE": 4.15, "ωB97M-V": 6.59}, {"member": "NMe₂", "note": "[surface] + 4 HNMe₂ → [vacancy] + Hf(NMe₂)₄ + 4 HCl. It starts from a rebuilt surface, 0.76 eV below the prepared one in r²SCAN+rVV10, in which the Hf atom has already come out onto the surface, 3.2 Å from its site, and has 5 Cl and 1 O as neighbours. Some O and Cl have also changed sites. Around the vacancy, 1 of the surface's own O has changed site. That state's energy includes this, on which the methods can differ much. Its own record lists a doubt.", "r²SCAN+rVV10": 6.29, "HSE06-D3(BJ)": 6.54, "rev-vdW-DF2": 5.57, "RPBE": 4.33, "ωB97M-V": 6.48}, {"member": "OCH₃", "note": "[surface] + 4 CH₃OH → [vacancy] + Hf(OCH₃)₄ + 4 HCl. It starts from a rebuilt surface, 0.76 eV below the prepared one in r²SCAN+rVV10, in which the Hf atom has already come out onto the surface, 3.2 Å from its site, and has 5 Cl and 1 O as neighbours. Some O and Cl have also changed sites. Around the vacancy, 1 of the surface's own O has changed site. That state's energy includes this, on which the methods can differ much. Its own record lists a doubt.", "r²SCAN+rVV10": 3.39, "HSE06-D3(BJ)": 3.73, "rev-vdW-DF2": 2.79, "RPBE": 1.22, "ωB97M-V": 3.54}, {"member": "OH", "note": "[surface] + 4 H₂O → [vacancy] + Hf(OH)₄ + 4 HCl. It starts from a rebuilt surface, 0.76 eV below the prepared one in r²SCAN+rVV10, in which the Hf atom has already come out onto the surface, 3.2 Å from its site, and has 5 Cl and 1 O as neighbours. Some O and Cl have also changed sites. Around the vacancy, 1 of the surface's own O has changed site. That state's energy includes this, on which the methods can differ much. Its own record lists a doubt.", "r²SCAN+rVV10": 3.77, "HSE06-D3(BJ)": 4.15, "rev-vdW-DF2": 3.2, "RPBE": 1.5, "ωB97M-V": 3.88}, {"member": "OiPr", "note": "[surface] + 4 iPrOH → [vacancy] + Hf(OiPr)₄ + 4 HCl. It starts from a rebuilt surface, 0.76 eV below the prepared one in r²SCAN+rVV10, in which the Hf atom has already come out onto the surface, 3.2 Å from its site, and has 5 Cl and 1 O as neighbours. Some O and Cl have also changed sites. Around the vacancy, 1 of the surface's own O has changed site. That state's energy includes this, on which the methods can differ much. Its own record lists a doubt.", "r²SCAN+rVV10": 3.28, "HSE06-D3(BJ)": 3.57, "rev-vdW-DF2": 2.68, "RPBE": 1.34, "ωB97M-V": 3.4}, {"member": "SCH₃", "note": "[surface] + 4 CH₃SH → [vacancy] + Hf(SCH₃)₄ + 4 HCl. It starts from a rebuilt surface, 0.76 eV below the prepared one in r²SCAN+rVV10, in which the Hf atom has already come out onto the surface, 3.2 Å from its site, and has 5 Cl and 1 O as neighbours. Some O and Cl have also changed sites. Around the vacancy, 1 of the surface's own O has changed site. That state's energy includes this, on which the methods can differ much. Its own record lists a doubt.", "r²SCAN+rVV10": 5.13, "HSE06-D3(BJ)": 5.27, "rev-vdW-DF2": 4.59, "RPBE": 3.1, "ωB97M-V": 5.47}, {"member": "acac", "note": "[surface] + 4 Hacac → [vacancy] + Hf(acac)₄ + 4 HCl. It starts from a rebuilt surface, 0.76 eV below the prepared one in r²SCAN+rVV10, in which the Hf atom has already come out onto the surface, 3.2 Å from its site, and has 5 Cl and 1 O as neighbours. Some O and Cl have also changed sites. Around the vacancy, 1 of the surface's own O has changed site. That state's energy includes this, on which the methods can differ much. Its own record lists a doubt.", "r²SCAN+rVV10": 1.47, "HSE06-D3(BJ)": 2.09, "rev-vdW-DF2": 1.36, "RPBE": 1.01, "ωB97M-V": 1.31}, {"member": "hfac", "note": "[surface] + 4 Hhfac → [vacancy] + Hf(hfac)₄ + 4 HCl. It starts from a rebuilt surface, 0.76 eV below the prepared one in r²SCAN+rVV10, in which the Hf atom has already come out onto the surface, 3.2 Å from its site, and has 5 Cl and 1 O as neighbours. Some O and Cl have also changed sites. Around the vacancy, 1 of the surface's own O has changed site. That state's energy includes this, on which the methods can differ much. Its own record lists a doubt.", "r²SCAN+rVV10": 0.78, "HSE06-D3(BJ)": 1.51, "ωB97M-V": 0.78}, {"member": "tfac", "note": "[surface] + 4 Htfac → [vacancy] + Hf(tfac)₄ + 4 HCl. It starts from a rebuilt surface, 0.76 eV below the prepared one in r²SCAN+rVV10, in which the Hf atom has already come out onto the surface, 3.2 Å from its site, and has 5 Cl and 1 O as neighbours. Some O and Cl have also changed sites. Around the vacancy, 1 of the surface's own O has changed site. That state's energy includes this, on which the methods can differ much. Its own record lists a doubt.", "r²SCAN+rVV10": 1.16, "HSE06-D3(BJ)": 1.82, "rev-vdW-DF2": 1.09, "RPBE": 0.8, "ωB97M-V": 1.0}]}]}